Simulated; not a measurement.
{"formula": "Y2SiO5", "space_group": "P2_1/c", "property": "lattice thermal conductivity", "of": {"temperature_K": 300}, "method": {"name": "the phonons' Boltzmann equation with three-phonon, four-phonon and isotope scattering, and wave-like tunnelling between branches, on forces from r²SCAN", "program": "The DFT code, phono3py 4.13 and FourPhonon 1.3, with our own scripts for the force constants", "known_error": "In our test of r²SCAN near 300 K on 44 crystals that are bonded in three dimensions, it lay typically 13% above single crystals' measured values and 50% above polycrystals', and one in ten was off by a factor of 2."}, "notes": ["The crystal is taken as perfectly ordered, and any mixing of its elements on one kind of site, as in a solid solution, would usually lower the conductivity, and greatly if their masses differ widely.", "The conductivity is a mean over directions, for the perfect lattice as it is at 0 K, whether or not that survives to this temperature.", "The force constants were fitted to the forces in 70 randomly displaced supercells, with Born charges found by perturbation theory with r²SCAN.", "The strongest bonds set the cubic forces' share, which says little of a loosely held atom.", "The carriers' medians are weighted by the heat that each mode carries, and that of the free path needn't be the product of the other two. These medians follow whichever modes still carry the heat, so more scattering can raise them.", "Branches are counted from the lowest at each wavevector.", "The phonons' mesh has 175 wavevectors, and a listed mode's share of the heat is that of all its equivalent wavevectors together. The modes nearest Γ also stand for the longer waves that the mesh misses, so their shares, and those of the lowest frequencies, depend on the mesh.", "Tunnelling between branches is in the conductivity, and is left out of the shares of the heat and of the medians.", "The grains' walls are taken to scatter every phonon. The values by axis within one grain have the bulk crystal's tunnelling.", "An element's sites are numbered in the order in which the structure lists them.", "Wavevectors q are in the reciprocal axes of the conventional cell.", "The remaining notes are on the crystal's structure and ground state.", "The gap in r²SCAN is typically 20 to 30% too narrow, by our tests."], "caution": "The crystal's structure or ground state is in some doubt; see the notes after the results.", "values": {"conductivity_W_per_m_K": 2.6, "conductivity_by_axis_W_per_m_K": {"a": 2.3, "b": 2.7, "c": 3.0}, "principal_conductivities_W_per_m_K": [2.2, 2.7, 3.0], "isotopically_pure_conductivity_W_per_m_K": 2.6, "conductivity_in_100_nm_grains_W_per_m_K": 2.3, "conductivity_by_axis_within_one_100_nm_grain_W_per_m_K": {"a": 2.0, "b": 2.3, "c": 2.5}, "frequency_below_which_heat_is_carried_in_100_nm_grains_cm-1": {"50%": 82, "90%": 300}, "percent_of_heat_by_the_lowest_three_branches_in_100_nm_grains": 56, "lattice_thermal_diffusivity_mm2_per_s": 1.1, "isochoric_heat_capacity_MJ_per_m3_K": 2.4, "heat_carriers": {"median_free_path_nm": 11, "median_speed_km_per_s": 3.4, "median_lifetime_ps": 3.8, "percent_of_heat_capacity_that_carries_half_the_heat": 0.75}, "frequency_below_which_heat_is_carried_cm-1": {"50%": 70, "90%": 264}, "percent_of_heat_by_frequency_cm-1": {"0 to 50": 27, "50 to 100": 41, "100 to 150": 10, "150 to 200": 8, "200 to 250": 4, "250 to 300": 3, "300 to 350": 1, "350 to 400": 2, "400 to 450": 1, "over 450": 4}, "percent_of_heat_by_branch": {"1": 19, "2": 28, "3": 16, "4": 5, "5": 2, "6": 1, "7 to 96": 28}, "modes_that_carry_the_most_heat": [{"branch": 2, "at": "q = (0, 1/5, 0)", "equivalent_wavevectors": 2, "frequency_cm-1": 40, "speed_km_per_s": 4.0, "lifetime_ps": 21, "percent_of_heat": 4.5}, {"branch": 1, "at": "q = (1/5, 0, −1/7)", "equivalent_wavevectors": 2, "frequency_cm-1": 36, "speed_km_per_s": 3.9, "lifetime_ps": 24, "percent_of_heat": 3.6}, {"branch": 3, "at": "q = (0, 0, 1/7)", "equivalent_wavevectors": 2, "frequency_cm-1": 52, "speed_km_per_s": 6.8, "lifetime_ps": 7.6, "percent_of_heat": 3.2}, {"branch": 3, "at": "q = (1/5, 0, 0)", "equivalent_wavevectors": 2, "frequency_cm-1": 51, "speed_km_per_s": 6.2, "lifetime_ps": 8.2, "percent_of_heat": 3.1}, {"branch": 2, "at": "q = (1/5, 0, −1/7)", "equivalent_wavevectors": 2, "frequency_cm-1": 38, "speed_km_per_s": 4.0, "lifetime_ps": 19, "percent_of_heat": 3.0}, {"branch": 4, "at": "q = (1/5, 1/5, −1/7)", "equivalent_wavevectors": 4, "frequency_cm-1": 94, "speed_km_per_s": 6.0, "lifetime_ps": 4.0, "percent_of_heat": 2.7}, {"branch": 3, "at": "q = (0, 1/5, 0)", "equivalent_wavevectors": 2, "frequency_cm-1": 66, "speed_km_per_s": 6.3, "lifetime_ps": 4.4, "percent_of_heat": 2.4}, {"branch": 2, "at": "q = (1/5, 1/5, 0)", "equivalent_wavevectors": 4, "frequency_cm-1": 47, "speed_km_per_s": 3.5, "lifetime_ps": 8.4, "percent_of_heat": 2.1}], "heat_capacity_weighted_anharmonic_linewidth_percent_of_frequency": 2.5, "cubic_forces_at_classical_thermal_displacements_percent_of_harmonic": 13, "four_phonon_percent_of_heat_carrying_phonons_scattering": 9, "tunnelling_percent_of_conductivity": 24}, "measured": ["Measured on Y2SiO5 (C2/c): thermal conductivity 4.4 W/(m K) (295 K).", "Measured on Y2SiO5 (phase not stated): thermal conductivity 4.5 W/(m K).", "Measured on Y2SiO5 (monoclinic C2/c): thermal conductivity 4.4 W/(m K) (single crystal, 303 K, undoped).", "Measured on Y2SiO5 (C2/c): thermal conductivity 3.5 W/(m K) (polycrystal, 295 K, approximate measured value quoted from Tian 2016).", "Measured on Y2SiO5 (C2/c): thermal conductivity 1.95 W/(m K) (polycrystal, 295 K, hot disk)."], "structure": {"cell": {"a": 9.051, "b": 6.872, "c": 6.689, "beta": 106.13}, "sites": [["Y", "4e", 0.0268, 0.1253, 0.2325], ["Y", "4e", 0.3763, 0.1394, 0.0621], ["Si", "4e", 0.2995, 0.5884, 0.0277], ["O", "4e", 0.1153, 0.6352, 0.9922], ["O", "4e", 0.1139, 0.119, 0.94], ["O", "4e", 0.292, 0.0713, 0.3404], ["O", "4e", 0.3747, 0.0487, 0.728], ["O", "4e", 0.3961, 0.7188, 0.5216]], "relaxed_in": "r²SCAN", "starting_structure": "a calculated one from the Open Quantum Materials Database"}, "ground_state": {"method": "r²SCAN", "program": "dft", "energy_above_hull_meV_per_atom": 12, "magnetic_order": "none"}, "notes_on_the_results": {"notes": ["The direction of the lowest principal value lies 8° from the normal to b and c.", "The conductivity would be 8% higher without four-phonon scattering, and unchanged in the relaxation-time approximation.", "Our own correction for the longest sound waves, which phono3py's mesh samples poorly, gives 13% of the conductivity.", "Tunnelling isn't calculated again for the mean values without four-phonon scattering, with one isotope of each element and in grains, but is held at 0.64 W/(m K).", "By the fitted force constants, the lowest optical mode at Γ is 72 cm⁻¹, with 61% of its kinetic energy on O (33% on O5 and 26% on O4), 28% on Y (26% on Y2) and 11% on Si; and the lowest mode of the waves that double the cell, at q = (1/2, 0, 0), is 49 cm⁻¹, moving the atoms mostly along b, with 45% of its kinetic energy on O (18% on O5 and 17% on O4), 45% on Y (25% on Y1 and 20% on Y2) and 10% on Si.", "A separate calculation of its harmonic spectrum, by frozen waves, found no imaginary mode at its own wavevectors.", "The remaining notes are on the crystal's structure and ground state.", "The crystal lies 12 meV per atom above another structure of this formula, a measured one (COD 1542007) in space group C2/c."]}, "run_times": {"this_property": ["Drawing of randomly displaced supercells: 4 s on 4 vCPUs (Intel Xeon).", "r²SCAN single point, 74 runs: from 10 s (160 atoms, 1 k-point) to 59 s (160 atoms, 6 k-points) on 16 vCPUs (AMD EPYC), summing to 27 min.", "r²SCAN DFPT permittivity and Born charges with their ground state (32 atoms, 24 k-points, further k-points of its own for the field's response): 18 s on 16 vCPUs (AMD EPYC).", "phono3py and FourPhonon, phonon Boltzmann transport with three-phonon scattering and randomly sampled four-phonon processes, after a fit of force constants to given forces (32 atoms, 175 three-phonon q-points): 8.2 min on 16 vCPUs (Intel Xeon).", "Together these used 9.5 vCPU-hours."]}}